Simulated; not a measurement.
{"formula": "Zr15VO32", "space_group": "P1", "property": "electronic permittivity and Born charges", "method": {"name": "HSE06 perturbation theory, with the ions held, on the structure from r²SCAN+U (U = 1 eV on V), in its magnetic order", "program": "dft", "known_error": "In our tests of HSE06 on 15 magnetic insulators, beside four in which it gave no value or didn't finish, the electronic permittivity was typically 6% from the measured one, and no crystal's mean error was much over 10%, except in two compounds of Eu, whose values were 20 and 51% too high."}, "notes": ["The indices and the reflectance, at normal incidence, hold well below the gap and above the vibrations, and the polarisability is by Clausius and Mossotti's relation. A single permittivity is a mean over directions, and the single index and the reflectance follow from the mean electronic permittivity. The principal indices are listed lowest first, and the birefringence is their spread.", "Tensors have x along a and y in the plane of a and b, and a Born tensor is that of the atom at its site's listed position, with a row for each direction of the field. An element's sites are numbered in the structure's order.", "The structure's stability wasn't tested in HSE06.", "The remaining notes are on the crystal's structure and ground state.", "r²SCAN+U can choose the wrong magnetic order, or give one to a crystal that really has none.", "A U can give moments to a compound with one d electron that really has none, as it does the metal SrVO₃, and VO₂, whose ions really pair."], "caution": "The crystal's structure or ground state is in some doubt; see the notes after the results.", "structure": {"cell": {"a": 5.176, "b": 10.287, "c": 10.709, "alpha": 98.96, "beta": 90.37, "gamma": 90.63}, "sites": [["Zr", "1a", 0, 0, 0], ["Zr", "1a", 0.0085, 0.0003, 0.5019], ["Zr", "1a", -0.002, 0.5074, 0.0067], ["Zr", "1a", 0.4194, 0.997, 0.7527], ["Zr", "1a", 0.4226, 0.5014, 0.254], ["Zr", "1a", 0.4222, 0.0012, 0.2502], ["Zr", "1a", 0.4922, 0.7256, 0.0388], ["Zr", "1a", 0.5141, 0.223, 0.5391], ["Zr", "1a", 0.5067, 0.7232, 0.5465], ["Zr", "1a", 0.5066, 0.2296, 0.0397], ["Zr", "1a", 0.914, 0.7165, 0.7937], ["Zr", "1a", 0.9181, 0.7271, 0.2932], ["Zr", "1a", 0.9265, 0.225, 0.7896], ["Zr", "1a", 0.9265, 0.2259, 0.2897], ["Zr", "1a", 1.0089, 0.5026, 0.5065], ["V", "1a", 0.4219, 0.4804, 0.7384], ["O", "1a", 0.1376, 0.8944, 0.8248], ["O", "1a", 0.1421, 0.8961, 0.3256], ["O", "1a", 0.1501, 0.3947, 0.3271], ["O", "1a", 0.1781, 0.4075, 0.8179], ["O", "1a", 0.2149, 0.14, 0.6591], ["O", "1a", 0.2068, 0.6373, 0.1666], ["O", "1a", 0.2091, 0.1404, 0.1577], ["O", "1a", 0.22, 0.6283, 0.6684], ["O", "1a", 0.1743, 0.6532, 0.9271], ["O", "1a", 0.2181, 0.1406, 0.9074], ["O", "1a", 0.2177, 0.6392, 0.4149], ["O", "1a", 0.2247, 0.1386, 0.4082], ["O", "1a", 0.2849, 0.3978, 0.0721], ["O", "1a", 0.284, 0.8942, 0.5755], ["O", "1a", 0.2768, 0.897, 0.0758], ["O", "1a", 0.304, 0.3962, 0.5751], ["O", "1a", 0.6594, 0.3396, 0.7161], ["O", "1a", 0.6399, 0.8323, 0.2186], ["O", "1a", 0.6502, 0.3342, 0.2162], ["O", "1a", 0.6449, 0.8319, 0.7193], ["O", "1a", 0.6702, 0.5839, 0.879], ["O", "1a", 0.7074, 0.0919, 0.882], ["O", "1a", 0.7087, 0.5877, 0.3862], ["O", "1a", 0.712, 0.0883, 0.3835], ["O", "1a", 0.7261, 0.092, 0.6354], ["O", "1a", 0.7248, 0.5863, 0.6343], ["O", "1a", 0.7179, 0.0906, 0.1324], ["O", "1a", 0.7175, 0.5912, 0.1341], ["O", "1a", 0.7821, 0.8321, 0.4701], ["O", "1a", 0.7671, 0.8337, 0.9665], ["O", "1a", 0.7946, 0.3299, 0.4688], ["O", "1a", 0.7941, 0.3325, 0.9624]], "relaxed_in": "r²SCAN+U (U = 1 eV on V)", "starting_structure": "a calculated one from the Materials Project"}, "values": {"electronic_permittivity": 4.58, "refractive_index": 2.14, "principal_refractive_indices": [2.097, 2.159, 2.165], "birefringence": 0.067, "reflectance_below_the_gap": 0.132, "electronic_polarisability_Å3_per_formula_unit": 73.2, "electronic_permittivity_tensor": [[4.68, 0, 0], [0, 4.64, 0.08], [0, 0.08, 4.42]], "born_charges_e": [{"site": "Zr1", "mean": 5.29, "tensor": [[5.41, -0.21, 0.15], [-0.23, 5.48, 0.18], [0.33, 0.17, 4.98]]}, {"site": "Zr2", "mean": 5.24, "tensor": [[5.32, -0.17, 0.19], [-0.31, 5.51, 0.2], [0.38, 0.17, 4.89]]}, {"site": "Zr3", "mean": 5.29, "tensor": [[5.57, -0.23, -0.2], [-0.05, 5.49, -0.06], [0.2, 0.21, 4.82]]}, {"site": "Zr4", "mean": 5.18, "tensor": [[5.32, 0.17, -0.13], [0.25, 5.48, 0.28], [-0.39, 0.22, 4.75]]}, {"site": "Zr5", "mean": 5.26, "tensor": [[5.42, 0.19, -0.23], [0.3, 5.33, 0.07], [-0.32, 0.1, 5.03]]}, {"site": "Zr6", "mean": 5.29, "tensor": [[5.38, 0.17, -0.13], [0.28, 5.43, 0.16], [-0.28, 0.19, 5.04]]}, {"site": "Zr7", "mean": 5.26, "tensor": [[5.68, 0.24, -0.09], [0.38, 5.3, 0.25], [-0.32, 0.29, 4.82]]}, {"site": "Zr8", "mean": 5.11, "tensor": [[5.24, 0.32, -0.35], [0.5, 5.31, 0.22], [-0.48, 0.43, 4.78]]}, {"site": "Zr9", "mean": 5.24, "tensor": [[5.26, 0.16, -0.12], [0.43, 5.54, 0.07], [-0.22, 0.09, 4.92]]}, {"site": "Zr10", "mean": 5.31, "tensor": [[5.39, 0.21, -0.16], [0.22, 5.44, 0.15], [-0.3, 0.17, 5.09]]}, {"site": "Zr11", "mean": 5.25, "tensor": [[5.4, -0.27, 0.36], [-0.41, 5.31, 0.1], [0.53, 0.09, 5.03]]}, {"site": "Zr12", "mean": 5.25, "tensor": [[5.31, -0.23, 0.16], [-0.35, 5.46, 0.17], [0.32, 0.2, 4.97]]}, {"site": "Zr13", "mean": 5.38, "tensor": [[5.66, -0.29, 0.28], [-0.68, 5.38, -0.02], [-0.06, -0.27, 5.11]]}, {"site": "Zr14", "mean": 5.28, "tensor": [[5.41, -0.16, 0.18], [-0.28, 5.38, 0.21], [0.31, 0.18, 5.06]]}, {"site": "Zr15", "mean": 5.19, "tensor": [[5.5, -0.07, 0.09], [-0.23, 5.13, 0.13], [0.4, 0.05, 4.93]]}, {"site": "V", "mean": 4.77, "tensor": [[5.2, 0.2, -0.25], [0.21, 4.6, 0.11], [-0.39, -0.11, 4.51]]}, {"site": "O1", "mean": -2.65, "tensor": [[-2.65, -1.21, 0.76], [-1.09, -2.91, -0.13], [0.84, -0.05, -2.38]]}, {"site": "O2", "mean": -2.66, "tensor": [[-2.64, -1.33, 0.67], [-1.14, -2.96, -0.18], [0.74, -0.17, -2.38]]}, {"site": "O3", "mean": -2.69, "tensor": [[-2.7, -1.38, 0.68], [-1.2, -3.01, -0.14], [0.7, -0.13, -2.36]]}, {"site": "O4", "mean": -2.53, "tensor": [[-3.04, -1.4, 1.16], [-1.11, -2.32, 0.26], [1.35, 0.47, -2.23]]}, {"site": "O5", "mean": -2.56, "tensor": [[-2.72, 0.2, 0.46], [0.19, -2.45, 0], [0.43, -0.03, -2.5]]}, {"site": "O6", "mean": -2.58, "tensor": [[-2.71, 0.38, 0.33], [0.37, -2.41, 0.06], [0.35, 0, -2.61]]}, {"site": "O7", "mean": -2.61, "tensor": [[-2.74, 0.23, 0.4], [0.22, -2.46, 0.01], [0.45, -0.02, -2.62]]}, {"site": "O8", "mean": -2.52, "tensor": [[-2.7, 0.32, 0.36], [0.34, -2.51, 0.05], [0.34, 0.06, -2.35]]}, {"site": "O9", "mean": -2.65, "tensor": [[-2.95, -0.34, -0.84], [-0.48, -2.51, 0.47], [-0.8, 0.37, -2.47]]}, {"site": "O10", "mean": -2.62, "tensor": [[-2.77, -0.21, -0.48], [-0.17, -2.49, 0.02], [-0.5, 0.05, -2.61]]}, {"site": "O11", "mean": -2.59, "tensor": [[-2.72, -0.32, -0.38], [-0.29, -2.41, 0.09], [-0.4, 0.06, -2.62]]}, {"site": "O12", "mean": -2.59, "tensor": [[-2.73, -0.28, -0.41], [-0.24, -2.41, 0], [-0.44, -0.06, -2.63]]}, {"site": "O13", "mean": -2.66, "tensor": [[-2.64, 1.34, -0.48], [1.27, -3.03, -0.15], [-0.63, -0.19, -2.31]]}, {"site": "O14", "mean": -2.65, "tensor": [[-2.61, 1.32, -0.7], [1.13, -2.96, -0.13], [-0.79, -0.08, -2.37]]}, {"site": "O15", "mean": -2.66, "tensor": [[-2.66, 1.24, -0.73], [1.11, -2.9, -0.16], [-0.77, -0.2, -2.43]]}, {"site": "O16", "mean": -2.48, "tensor": [[-2.38, 1.07, -0.7], [0.99, -2.54, -0.29], [-0.75, -0.4, -2.52]]}, {"site": "O17", "mean": -2.58, "tensor": [[-2.88, 1.69, -0.59], [1.41, -2.92, -0.05], [-0.54, -0.06, -1.93]]}, {"site": "O18", "mean": -2.65, "tensor": [[-2.7, 1.39, -0.67], [1.18, -2.99, -0.15], [-0.73, -0.13, -2.28]]}, {"site": "O19", "mean": -2.66, "tensor": [[-2.67, 1.28, -0.66], [1.12, -2.91, -0.18], [-0.7, -0.16, -2.42]]}, {"site": "O20", "mean": -2.66, "tensor": [[-2.57, 1.35, -0.58], [1.15, -3.04, -0.27], [-0.66, -0.21, -2.35]]}, {"site": "O21", "mean": -2.5, "tensor": [[-2.57, -0.43, -0.27], [-0.41, -2.28, -0.28], [-0.29, -0.27, -2.65]]}, {"site": "O22", "mean": -2.6, "tensor": [[-2.71, -0.3, -0.34], [-0.28, -2.51, 0.01], [-0.29, 0.06, -2.59]]}, {"site": "O23", "mean": -2.59, "tensor": [[-2.7, -0.29, -0.41], [-0.28, -2.39, 0.03], [-0.45, 0.01, -2.66]]}, {"site": "O24", "mean": -2.6, "tensor": [[-2.71, -0.23, -0.35], [-0.19, -2.43, 0], [-0.38, -0.03, -2.65]]}, {"site": "O25", "mean": -2.54, "tensor": [[-2.63, 0.33, 0.28], [0.26, -2.42, -0.04], [0.24, -0.06, -2.57]]}, {"site": "O26", "mean": -2.56, "tensor": [[-2.75, 0.3, 0.31], [0.32, -2.37, -0.04], [0.33, -0.07, -2.56]]}, {"site": "O27", "mean": -2.61, "tensor": [[-2.73, 0.25, 0.34], [0.22, -2.49, 0.01], [0.38, -0.02, -2.63]]}, {"site": "O28", "mean": -2.6, "tensor": [[-2.84, 0.34, 0.5], [0.19, -2.29, -0.05], [0.43, -0.07, -2.68]]}, {"site": "O29", "mean": -2.67, "tensor": [[-2.61, -1.35, 0.67], [-1.17, -3.05, -0.16], [0.71, -0.14, -2.34]]}, {"site": "O30", "mean": -2.68, "tensor": [[-2.77, -1.38, 0.65], [-1.19, -3.1, -0.23], [0.63, -0.18, -2.17]]}, {"site": "O31", "mean": -2.67, "tensor": [[-2.64, -1.35, 0.69], [-1.18, -3.02, -0.22], [0.68, -0.22, -2.35]]}, {"site": "O32", "mean": -2.73, "tensor": [[-2.61, -1.28, 0.63], [-1.06, -3.06, -0.35], [0.8, -0.29, -2.51]]}]}, "ground_state": {"method": "r²SCAN+U", "program": "dft", "energy_above_hull_meV_per_atom": 17, "magnetic_order": "ferromagnetic", "kind_of_order_is_decided_in_this_method": false}, "notes_on_the_results": {"notes": ["The remaining notes are on the crystal's structure and ground state.", "The magnetic order is undecided, since the lowest states are too close to rank with confidence."]}, "run_times": {"this_property": ["HSE06 single point (48 atoms, 8 k-points, spin-polarised): 22 min on 16 vCPUs (AMD EPYC).", "HSE06 DFPT permittivity and Born charges with their ground state (48 atoms, 8 k-points, spin-polarised): 43 min on 32 vCPUs (AMD EPYC).", "Together these used 29 vCPU-hours."]}}